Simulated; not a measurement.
{"formula": "Li2NpTiS4", "space_group": "P2/m", "property": "altermagnetism and spin splitting", "method": {"name": "r²SCAN", "program": "dft", "known_error": "Its classing of a given order agreed with a second analysis for all 137 antiferromagnets in our tests, so it is as sure as the calculated order and structure."}, "notes": ["These values belong to the calculated collinear order, which may well not be the real one, and another order would have others.", "The values leave out spin–orbit coupling.", "The remaining notes are on the crystal's structure and ground state.", "A partly filled 5f shell has several states in r²SCAN, and a calculation can end in one that is up to 0.1 eV per atom above the lowest, with another gap and another ranking of the magnetic orders.", "The moments on neptunium are the spins alone, without the orbital moment, which opposes the spin and is usually as large or larger. The real moments on neptunium, and their order, may be quite different, or they may vanish.", "r²SCAN puts the filled 5f levels of neptunium too high and the empty ones too low, so the real gap may be much wider than r²SCAN's.", "The ground state's two gaps alone don't show whether spin–orbit coupling has inverted the bands.", "r²SCAN can choose the wrong magnetic order, or give one to a crystal that really has none."], "caution": "The crystal's structure or ground state is in some doubt; see the notes after the results.", "values": {"is_altermagnet": false, "largest_spin_moment_within_a_sphere_μB": 3.3}, "structure": {"cell": {"a": 6.436, "b": 3.791, "c": 6.534, "beta": 109.14}, "sites": [["Li", "1a", 0, 0, 0], ["Li", "1e", 0.5, 0.5, 0], ["Np", "1f", 0, 0.5, 0.5], ["Ti", "1g", 0.5, 0, 0.5], ["S", "2m", 0.2641, 0, 0.7544], ["S", "2n", 0.2739, 0.5, 0.2654]], "relaxed_in": "r²SCAN", "starting_structure": "a calculated one from the Alexandria database"}, "ground_state": {"method": "r²SCAN", "program": "dft", "energy_above_hull_meV_per_atom": 66, "magnetic_order": "antiferromagnetic", "kind_of_order_is_decided_in_this_method": false}, "notes_on_the_results": {"notes": ["In the calculated order, spins are parallel out to 6.44 Å, and opposed in all of the Np–Np pairs at 6.53 Å and in all of the Ti–Ti pairs at 6.53 Å. The real crystal's pattern can be another.", "It isn't an altermagnet, since a translation takes one spin's atoms to the other's, which makes the two spins' bands the same at every k-point. None of the orders that were searched is one.", "The remaining notes are on the crystal's structure and ground state.", "The magnetic order is undecided, since the lowest states are too close to rank with confidence."]}}